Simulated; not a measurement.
{"material": "amorphous Si₆₈B₁₇La₁₅ oxide", "nominal_atomic_percent": {"B": 5.99, "La": 5.28, "O": 64.79, "Si": 23.94}, "how_its_cells_were_made": "The learned potential PET-MAD-S 1.6 cooled 6 melts of about 100 atoms (starting temperature 4200 to 4400 K) at 120 K/ps, with its pressure corrected to DFT's, to 45% of their starting temperature, and then to 300 K in a few ps. VASP, in r²SCAN+rVV10 without spin, then relaxed each glass's atoms and volume at 0 K. Springs kept the hot anions from pairing. So fast a quench leaves more disorder than a real glass has, and the composition may really crystallise or unmix.", "cell": "Number 6 of 6. One cell's values scatter about the glass's.", "atoms_in_the_cell": {"B": 6, "La": 6, "O": 66, "Si": 24}, "structure": {"method": "A learned potential's quench, last relaxed in r²SCAN+rVV10 by our DFT code.", "cubic_cell_side_angstrom": 11.283, "positions_angstrom": {"B": [[5.24, 3.38, 6.66], [9.49, 6.33, 2.6], [11.22, 1.91, 10.24], [9.26, 6.01, 9.19], [8.52, 8.51, 3.03], [3.53, 8.14, 8.79]], "La": [[6.19, 6.67, 7.99], [1.74, 2.02, 2.19], [5.75, 10.66, 3.22], [8.56, 3.3, 7.47], [8.29, 9.08, 0.07], [9.75, 1.17, 4.73]], "O": [[9.76, 10.7, 0.47], [3.41, 0.36, 6.14], [1.85, 8.18, 3.17], [8.94, 3.85, 5.33], [3.22, 8.72, 10.04], [10.15, 9.78, 8.67], [3.9, 7.74, 1.58], [8.13, 2.67, 3.25], [10.72, 0.95, 2.58], [7.97, 1.2, 6.54], [7.14, 8.89, 9.17], [8.81, 8.15, 4.33], [2.47, 3.01, 0.3], [5.98, 6.03, 1.59], [10.19, 5.11, 9.58], [1.13, 1.18, 5.14], [3.1, 0.4, 3.46], [6.21, 8.61, 0.81], [11.17, 4.65, 0.66], [1.05, 10.32, 9.93], [6.1, 10.9, 7.58], [0.71, 0.07, 7.48], [4.58, 3.6, 5.45], [10.83, 6.32, 2.61], [0.32, 3.11, 9.76], [3.87, 8.51, 4.86], [6.53, 1.0, 1.89], [8.78, 5.24, 2.98], [8.87, 8.29, 6.91], [8.84, 1.87, 0.87], [1.5, 5.55, 10.04], [4.68, 4.45, 0.07], [2.47, 8.24, 7.83], [3.41, 4.0, 9.21], [10.69, 2.29, 6.71], [9.94, 10.33, 5.45], [1.66, 8.9, 0.76], [3.44, 0.51, 8.75], [4.36, 5.98, 4.3], [8.2, 5.55, 8.52], [4.78, 8.72, 8.27], [1.08, 4.05, 2.92], [1.53, 7.35, 5.55], [6.65, 4.68, 4.24], [4.63, 1.96, 10.56], [4.81, 2.29, 7.39], [9.43, 7.39, 9.42], [1.96, 5.66, 7.52], [6.03, 7.29, 5.9], [7.37, 10.01, 5.5], [1.83, 6.22, 1.45], [8.03, 9.68, 2.6], [5.9, 0.68, 5.0], [3.86, 6.61, 9.02], [3.15, 11.06, 11.27], [11.26, 7.48, 7.64], [1.74, 9.96, 5.05], [5.48, 10.75, 10.05], [2.12, 2.28, 7.33], [6.23, 4.16, 7.15], [6.87, 3.59, 1.17], [5.82, 7.98, 3.32], [10.61, 1.01, 9.4], [8.83, 7.48, 2.1], [4.7, 3.93, 2.71], [0.07, 1.58, 0.28]], "Si": [[2.3, 7.74, 1.71], [2.42, 0.12, 4.89], [0.01, 10.91, 8.87], [5.49, 7.56, 1.75], [7.53, 2.23, 1.76], [5.55, 4.49, 1.41], [6.8, 0.13, 6.21], [0.23, 4.62, 10.38], [0.63, 5.26, 2.0], [5.89, 9.82, 8.77], [2.25, 8.49, 4.67], [3.73, 3.32, 10.68], [8.8, 9.22, 5.55], [3.49, 1.38, 7.39], [0.8, 1.54, 6.75], [5.05, 4.52, 4.21], [8.15, 4.16, 3.98], [2.27, 9.73, 10.8], [2.71, 5.44, 8.95], [5.06, 7.41, 4.67], [9.95, 8.28, 8.11], [1.49, 7.19, 7.15], [4.2, 0.45, 10.18], [10.09, 0.83, 1.1]]}}, "density": {"method": "The volume that VASP's r²SCAN+rVV10 gave after the learned potential's quench.", "known_error": "It was 4% from the measured density (root mean square) in 45 oxide glasses and dense films.", "g_per_cm3": 3.04}, "thermal_conductivity": {"method": "Calculated by the harmonic theory of Allen and Feldman, in r²SCAN+rVV10 without spin, by our plane-wave PAW DFT code. That relaxed the cell's atoms again at its volume, to 0.003 eV/Å, and found its force constants by perturbation theory, at 500 eV and Γ. They were interpolated to 4×4×4 wavevectors, with the long-ranged forces of the Born charges. A mode's diffusivity sums its couplings to the others by the heat flux, and we gave that sum's delta function a Gaussian's standard deviation of 1.4 meV, which is four spacings of the lower half of the modes. The modes have Bose–Einstein statistics, and the structure is frozen at every temperature. Anharmonicity, the long free paths of sound waves, any electrons' heat and a film's interfaces are left out.", "known_error": "It usually reads low, and it failed its check on films. For about 55 bulk oxide glasses at room temperature, it gave a median 0.8 of the measured value, and 0.65 to 1.1 for eight in ten. About a quarter of those were measured as diffusivities, which we multiplied by our own heat capacities. For 19 oxide and nitride films the median was 0.8 too, but that range was 0.5 to 1.6, and it predicted the changes between one laboratory's films no better than assuming none. In–Zn and In–Ga–Zn oxides read 0.45 to 0.75, and no oxide of Hf or Zr could be checked. Other temperatures are nearly unchecked, and the cold values can be much lower still, as Si₃N₄'s was at 100 K.", "cautions": ["Some of these results are doubtful; see the notes after them."], "at_300_k_w_per_m_k": 0.658, "along_x_y_and_z_at_300_k_w_per_m_k": [0.635, 0.725, 0.615], "by_temperature_w_per_m_k": {"100 K": 0.35, "150 K": 0.466, "200 K": 0.549, "250 K": 0.611, "300 K": 0.658, "400 K": 0.726, "500 K": 0.77, "600 K": 0.799}, "notes_on_the_results": {"cautions": ["In this cell, some interpolated modes away from Γ are imaginary, and are left out."]}}, "dielectric_response": {"method": "Perturbation theory in r²SCAN+rVV10 by our DFT code, on a shifted 2×2×2 mesh, with the ions' part from the harmonic modes at Γ. One soft mode can dominate that part in a cell.", "known_error": "These weren't themselves checked against measurements. In 356 oxide cells both constants were a median 2% above those of a method in VASP, whose static constant erred by about 25% against measured oxides. That one was 1.6 to 1.8 times too high for five of nine films with much La or Zr, and only 0.4 to 0.6 of the four highest measured constants, those of Nb₂O₅, SrTa₂O₆, LaLuO₃ and a bismuth borate.", "electronic_dielectric_constant": 2.52, "static_dielectric_constant": 6.74, "mean_born_charges_e": {"B": 2.31, "La": 3.78, "O": -1.74, "Si": 3.26}}, "run_times": ["r²SCAN+rVV10 relaxation, perturbation theory with a field and Allen–Feldman sums in our DFT code (102 atoms): 501 s on 16 vCPUs (AMD EPYC)."]}